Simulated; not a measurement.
{"formula": "Sr3ScRhO6", "space_group": "R-3c", "property": "thermal expansion", "method": {"name": "the quasi-harmonic approximation to first order (Grüneisen's relation), by finite displacements in r²SCAN", "program": "The DFT code for the forces and stresses, with our own scripts for the phonons and their sums", "known_error": "In our test of r²SCAN on 31 insulators without moments, mostly simple and all bonded in three dimensions, the mean coefficient near 300 K was typically 9% from the measured one, and nine in ten were within 20%, while the seven whose axes were compared, all uniaxial, were typically 1 × 10⁻⁶/K off along an axis and 4 at worst, which a crystal that expands more may exceed."}, "notes": ["The phonons are frozen waves at one special wavevector, in a supercell of 44 atoms, with the crystal pulled and pushed by up to 0.8%.", "The modes and the stiffness are kept as at 0 K, so above 300 K a real crystal's coefficient usually rises further than these do.", "The full quasi-harmonic approximation, which lets the crystal soften as it swells, tends to overshoot in insulators. Here the full approximation takes each frequency as a straight line in the strain. In our test on seven cubic crystals, a fifth to a third of its rise over the first-order value came from that simplification.", "The listed modes are at the volume of 0 K, and their Grüneisen parameters are for pressure from all sides. A single mode's is less sure than a group's, above all at a low frequency.", "Left out are defects, melting and other changes of phase, and any anharmonicity beyond the modes' shift with strain.", "A mean coefficient is over the directions, and at one temperature unless a range is named. The bulk moduli are Reuss's bound. Those at 0 and 300 K are the static lattice's at those temperatures' volumes, so they have only the softening that comes from swelling. The modes are grouped by frequency, and their Grüneisen parameters are weighted by heat capacity. Those, the thermal pressures and any compliances are at the volume of 0 K with zero-point motion, and the mean coefficient is the thermal pressure over three times the modulus there.", "Wavevectors q are in the reciprocal axes of the conventional cell.", "The remaining notes are on the crystal's structure and ground state.", "In our tests on compounds of Rh, Ir, Pd, Pt or Au with oxygen or a halogen, the gap in r²SCAN was typically 30 to 50% narrower than HSE06's, which may itself be too wide."], "values": {"mean_linear_expansion_at_300_K_1e-6_per_K": 10.9, "expansion_by_axis_at_300_K_1e-6_per_K": {"a": 13.1, "b": 13.1, "c": 6.6}, "thermal_pressure_by_axis_at_300_K_MPa_per_K": {"a": 4.1, "b": 4.1, "c": 3.5}, "compliances_at_0_K_per_TPa": {"S11 + S12": 3.97, "S13": -0.94, "S33": 4.14}, "mean_linear_expansion_by_temperature_1e-6_per_K": {"100 K": 5.6, "200 K": 9.3, "300 K": 10.9, "400 K": 11.6, "500 K": 12.0, "700 K": 12.4, "1000 K": 12.6, "1300 K": 12.7}, "mean_linear_expansion_from_300_to_1000_K_1e-6_per_K": 12.2, "fully_quasi_harmonic_expansion_at_300_K_1e-6_per_K": 11.5, "mean_gruneisen_parameter_at_300_K": 1.59, "mean_frequency_by_third_of_the_modes_cm-1": {"lowest": 136, "middle": 285, "highest": 493}, "gruneisen_parameter_by_third_of_the_modes": {"lowest": 1.9, "middle": 1.5, "highest": 1.2}, "part_of_mean_expansion_by_third_of_the_modes_1e-6_per_K": {"lowest": 5.2, "middle": 3.6, "highest": 2.1}, "thermal_pressure_at_300_K_MPa_per_K": 3.9, "zero_point_swelling_percent_of_volume": 0.73, "volume_at_300_K_Å3_per_atom": 13.76, "density_at_300_K_g_per_cm3": 5.56, "static_bulk_modulus_GPa": 124, "bulk_modulus_at_0_K_GPa": 120, "bulk_modulus_at_300_K_GPa": 117, "heat_capacity_at_constant_pressure_at_300_K_J_per_K_mol_atoms": 20.7, "specific_heat_at_300_K_J_per_g_K": 0.45, "calculated_wavevectors": [{"at": "q = (1/2, 0, 1/2)", "modes_as_cm-1_and_gruneisen_parameter": [[76, 1.5], [76, 1.5], [88, 1.3], [88, 1.3], [118, 2.0], [118, 2.0], [122, 2.6], [122, 2.6], [135, 2.1], [135, 2.1], [140, 2.1], [140, 2.1], [143, 1.9], [143, 1.9], [150, 2.1], [150, 2.1], [167, 1.8], [167, 1.8], [172, 1.56], [172, 1.56], [189, 2.18], [189, 2.18], [198, 1.99], [198, 1.99], [200, 2.93], [200, 2.93], [225, 1.66], [225, 1.66], [228, 1.72], [228, 1.72], [272, 1.72], [272, 1.72], [298, 0.99], [298, 0.99], [314, 0.76], [314, 0.76], [329, 1.21], [329, 1.21], [344, 0.96], [344, 0.96], [355, 1.26], [355, 1.26], [370, 1.04], [370, 1.04], [374, 1.15], [374, 1.15], [383, 1.46], [383, 1.46], [391, 1.33], [391, 1.33], [430, 1.35], [430, 1.35], [494, 0.95], [494, 0.95], [516, 1.24], [516, 1.24], [525, 1.21], [525, 1.21], [542, 1.18], [542, 1.18], [564, 1.08], [564, 1.08], [600, 0.97], [600, 0.97], [606, 0.94], [606, 0.94]]}]}, "structure": {"cell": {"a": 9.681, "c": 11.036}, "sites": [["Sr", "18e", 0.3695, 0, 0.25], ["Sc", "6a", 0, 0, 0.25], ["Rh", "6b", 0, 0, 0], ["O", "36f", 0.0206, 0.1733, 0.381]], "relaxed_in": "r²SCAN", "starting_structure": "a calculated one from the Materials Project"}, "ground_state": {"method": "r²SCAN", "program": "dft", "energy_above_hull_meV_per_atom": 0, "magnetic_order": "none"}, "notes_on_the_results": {"notes": ["As a check, another set that samples the zone more coarsely (one special wavevector, in a supercell of 44 atoms) gives a mean coefficient of 11.1 × 10⁻⁶/K and a mean Grüneisen parameter of 1.61, both at 300 K. Along an axis the two sets' coefficients differ by up to 0.4 × 10⁻⁶/K. Both sets were chosen by the learned potentials PET-OMAD and PET-MAD, which give 12.0 and 11.4 × 10⁻⁶/K for the mean coefficient at 300 K, on structures that the potentials relaxed and DFT didn't.", "In the coarser set of wavevectors, the Grüneisen parameters of the groups of modes differ by up to 0.06, and their mean frequencies by up to 4%.", "No mode at these wavevectors has a negative Grüneisen parameter.", "In DFT the crystal has no imaginary mode at the wavevectors that were calculated for these numbers, near the volume that zero-point motion gives it. It is stable throughout the zone in the learned potentials PET-OMAD, PET-MAD and PET-OMat, on structures that the potentials relaxed and DFT didn't.", "A separate calculation of its harmonic spectrum, by frozen waves, found no imaginary mode at its own wavevectors."]}, "run_times": {"this_property": ["The learned potential PET-OMAD, relaxation, and quasi-harmonic phonons in supercells (22-atom unit cell): 4.8 min on 4 vCPUs (AMD EPYC).", "The learned potential PET-MAD, relaxation, and quasi-harmonic phonons in supercells (22-atom unit cell): 7.1 min on 4 vCPUs (AMD EPYC).", "The learned potential PET-OMat, relaxation, and quasi-harmonic phonons in supercells (22-atom unit cell): 4.8 min on 4 vCPUs (AMD EPYC).", "r²SCAN single point, 18 runs (22 atoms, 108 k-points): 22 to 50 s each on 4 vCPUs (Intel Xeon), summing to 8.9 min.", "r²SCAN single point, 92 runs (44 atoms): from 14 s (24 k-points) to 93 s (3×3×3 k-mesh) on 16 vCPUs, summing to 60 min.", "Together these used 18 vCPU-hours."]}}